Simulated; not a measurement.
{"formula": "MgCr2O4", "space_group": "Cmcm", "property": "effective masses", "method": {"name": "r²SCAN+U without spin–orbit coupling or phonons, as the bare bands' conductivity masses, averaged over each edge's carriers at 300 K", "program": "The DFT code and BoltzTraP2 26.3.1"}, "notes": ["A carrier's mass is the harmonic mean over directions.", "The distance to the next band is the least at one k-point, among the states within 0.1 eV of the edge.", "The masses are averaged over magnetic domains.", "The moments are held in their order, which a real crystal may have lost at 300 K. Another order, even of nearly the same energy, can halve or double a heavy mass.", "These masses can depend strongly on the U, and with the same U two codes differed by a quarter in one of our tests. Real carriers in such a crystal may hop as small polarons, which are left out.", "The remaining notes are on the crystal's structure and ground state.", "A real form can lie above another if it is made at high pressure or temperature. DFT can also misrank two forms, as r²SCAN puts rutile above anatase, and hcp Co above bcc.", "In our tests on oxides, the gap in r²SCAN with a U missed measured ones by 0.5 eV on average, and was about as often too wide as too narrow.", "r²SCAN+U can choose the wrong magnetic order, or give one to a crystal that really has none."], "caution": "Some of these results are doubtful; see the notes after them.", "structure": {"cell": {"a": 2.839, "b": 9.535, "c": 9.691}, "sites": [["Mg", "4c", 0, 0.1121, 0.25], ["Cr", "8f", 0, 0.367, 0.0719], ["O", "4a", 0, 0, 0], ["O", "4c", 0, 0.4617, 0.25], ["O", "8f", 0, 0.2718, 0.6142]], "relaxed_in": "r²SCAN+U (U = 1 eV on Cr)", "starting_structure": "a calculated one from the Materials Project"}, "values": {"electron_mass_mₑ": 2.9, "electron_masses_by_direction_mₑ": {"along a": 1.5, "along b": 5.2, "along c": 5.2}, "electron_density_of_states_mass_mₑ": 6.8, "effective_density_of_conduction_states_at_300_K_per_cm3": 4.5e+20, "distance_to_the_next_conduction_band_of_its_spin_eV": 0.0, "hole_mass_mₑ": 5.9, "hole_masses_by_direction_mₑ": {"along a": 2.5, "along c": 12, "along b": 39}, "hole_density_of_states_mass_mₑ": 11, "effective_density_of_valence_states_at_300_K_per_cm3": 8.9e+20, "distance_to_the_next_valence_band_of_its_spin_eV": 0.0}, "ground_state": {"method": "r²SCAN+U", "program": "dft", "energy_above_hull_meV_per_atom": 97, "magnetic_order": "antiferromagnetic"}, "notes_on_the_results": {"notes": ["The magnetic cell is twice as large as the crystal's primitive cell. That folds the bands, so the next band can be the same one, brought from another wavevector.", "The remaining notes are on the crystal's structure and ground state.", "The crystal lies 97 meV per atom above another structure of this formula, a measured one (COD 1543900) in space group Fd-3m.", "In rougher runs, whose k-points may differ, another magnetic order has nearly the lowest one's energy, and a gap in r²SCAN+U that is about 0.4 eV narrower."], "on_the_method": {"known_error": "We have no test on magnets or on bands as narrow as its holes', whose masses depend strongly on the functional and the U, and whose real carriers often hop as small polarons."}}, "run_times": {"this_property": ["r²SCAN+U single point with band energies, 6 runs (28 atoms, 160 k-points, spin-polarised): from 10 s (bands at 1 k-point) to 77 s (bands at 320 k-points) on 16 vCPUs (AMD EPYC), summing to 5.3 min.", "BoltzTraP2, band interpolation and Boltzmann transport (28 atoms, 22 bands, 581 irreducible k-points): 10 s on 4 vCPUs (Intel Xeon).", "Together these used 86 vCPU-minutes."]}}